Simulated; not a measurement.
{"formula": "CsAg3Cd4F12", "space_group": "Im-3", "property": "effective masses", "method": {"name": "r²SCAN without spin–orbit coupling or phonons, as the bare bands' conductivity masses, averaged over each edge's carriers at 300 K", "program": "The DFT code and BoltzTraP2 26.3.1"}, "notes": ["The distance to the next band is the least at one k-point, among the states within 0.1 eV of the edge.", "A density-of-states mass gives the effective density of states at 300 K, and can lie under the conductivity mass where a band isn't parabolic.", "The remaining notes are on the crystal's structure and ground state.", "r²SCAN puts Cu's and Ag's filled d levels too high, so such a compound's gap is typically 1 to 2 eV too narrow, and can close."], "caution": "Some of these results are doubtful; see the notes after them.", "values": {"electron_mass_mₑ": 0.45, "electron_density_of_states_mass_mₑ": 0.45, "effective_density_of_conduction_states_at_300_K_per_cm3": 7.5e+18, "conduction_bottom_at": "Γ", "distance_to_the_next_conduction_band_eV": 3.78, "hole_mass_mₑ": 35, "hole_density_of_states_mass_mₑ": 26, "effective_density_of_valence_states_at_300_K_per_cm3": 3.3e+21, "valence_top_at": "Γ", "distance_to_the_next_valence_band_eV": 0.0}, "structure": {"cell": {"a": 8.554}, "sites": [["Cs", "2a", 0, 0, 0], ["Ag", "6b", 0, 0.5, 0.5], ["Cd", "8c", 0.25, 0.25, 0.25], ["F", "24g", 0, 0.196, 0.3008]], "relaxed_in": "r²SCAN", "starting_structure": "a calculated one from the Alexandria database"}, "ground_state": {"method": "r²SCAN", "program": "dft", "energy_above_hull_meV_per_atom": 39, "magnetic_order": "none"}, "notes_on_the_results": {"notes": ["Three bands meet at the valence top, to within 5 meV.", "The gap of these bands, 1.61 eV, is well under HSE06's with spin–orbit coupling, 3.04, so their edges may be other states than the real ones, or have other shapes."], "on_the_method": {"known_error": "We have no test on bands as narrow as its holes', whose masses depend strongly on the functional, and whose real carriers often hop as small polarons."}}, "run_times": {"this_property": ["r²SCAN single point with band energies, 2 runs (20 atoms, 3×3×3 k-mesh): 16 s (bands at 18 k-points) and 16 s (bands at 32 k-points) on 4 vCPUs (Intel Xeon).", "r²SCAN single point with band energies, 3 runs (20 atoms, 3×3×3 k-mesh): from 8 s (bands at 35 k-points) to 26 s (bands at 320 k-points) on 16 vCPUs, summing to 60 s.", "BoltzTraP2, band interpolation and Boltzmann transport (20 atoms, 4 bands, 65 irreducible k-points): 3 s on 4 vCPUs (Intel Xeon).", "Together these used 18 vCPU-minutes."]}}